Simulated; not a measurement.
{"subject": "A step of wet etching: the Si–Si bond of SiH₂(NH₂)–SiH₃, attacked in water by HF, with 3 further water molecules", "context": "The cluster is a free molecule that stands for one site of silicon-rich nitride, with no lattice to hold it. The etchant is met in dilute HF. Clusters and etchants are crossed systematically, so this needn't be a workable etch, and one step's rate isn't a film's etch rate.", "cluster_smiles": "N[SiH2:1][SiH3:2]", "etchant_smiles": "[FH:3]", "numbered_atoms": "1 is the centre, 2 leaves it, and 3 or an atom like it attacks. Protons on N, O, S and halogens are free to move, so the names are of the starting forms.", "total_charge": 0, "method": {"search": "A learned potential (OrbMol-v2), with a correction for the solvent that we fitted to DFT, searched at random for the complexes, intermediates and saddles, with protons passing directly or by way of the other molecules. It kept only paths on which the named etchant breaks the named bond, though a water may bind the centre too, and which leave the cluster's other bonds whole. So an attack by another of the molecules, on another bond or on a capping group may be faster. Most of that search ran on a quicker network that we taught to copy the potential, which then refined the lowest. All structures are closed shells, so no path by way of radicals, or of the solid's own electrons and holes, was searched.", "structures_and_vibrations": "B3LYP-D4 in PySCF, in a C-PCM continuum of water with SMD's radii (but at least 2 Å for metals), then converged the lowest candidates, followed each saddle downhill to both its ends by relaxations in short steps, and gave the vibrations, by differences of its forces. Its basis is def2-SVP on H to F, and def2-TZVP on heavier atoms without the main groups' f functions, with diffuse functions on N, chalcogens and halogens. Every structure, vibration and energy here is from DFT or beyond. ", "energies": "Final energies are single points by PySCF, in the def2-TZVPD basis with density fitting, in SMD's continuum of water at 25 °C, with SMD18's radii for Br and I and at least 2 Å for each metal. Elements past Kr have def2's scalar-relativistic core potentials, and there is no other relativity, no spin–orbit coupling and no counterpoise correction. The second continuum is C-PCM, with 1.2 times the van der Waals radii (1.32 Å for H, and at least 2.4 Å for metals) and no surface tensions. The values in a vacuum are on the same structures. There most ions with two or more negative charges don't bind their last electrons, which only the basis holds in. CCSD(T) is a composite estimate of its basis limit in a vacuum, with ωB97M-V's solvation energy added: Hartree–Fock in quadruple zeta, MP2's correlation extrapolated from triple and quadruple zeta (both by PySCF), and Psi4's DLPNO-CCSD(T) less its local MP2 in triple zeta, with its normal cut-offs, but for a tight one on pairs and looser ones on triples. The bases are jun-cc-pV(n+d)Z for H, B to F and Al to Cl, cc-pwCVnZ for the d block, and aug-cc-pwCVnZ less its highest diffuse shell for the heavier p block, with core potentials from Cu on. The d block's outer cores and the heavier p block's d shells are correlated, and other cores are frozen. On 14 small reactions of ours, the local approximation was 0.014 eV (0.6% of their mean size) from canonical CCSD(T) on average, and at most 0.04 eV (3%), and bound every complex a little too weakly.", "charges_and_bond_orders": "Charges, Wiberg's bond orders (both in intrinsic atomic orbitals) and frontier levels are ωB97M-V's in SMD. Atoms are numbered by their lines in that point's own structure, and angles are in degrees.", "free_energies": "A free energy adds to each method's energy the zero-point and thermal terms of a rigid rotor and harmonic oscillator, with Grimme's free-rotor entropy for soft modes, at 1 mol/L. Each state is the lowest arrangement that was found for it, with no symmetry number or entropy of conformers, so values are for one bond. Changes of conformer and of hydrogen bonds, the moves of protons away from an intermediate's centre or within the reactants' and products' complexes, and a metal's uptake of water are all taken to be fast.", "barriers_and_rates": "The barrier is the largest rise in free energy along the path, from the separate reactants, their complex, or any intermediate that is reached before that rise's top. B3LYP-D4, with estimated thermal terms, judges which minima off the path are so reached. But where such a minimum seemed deep enough to raise the barrier, and its way in lay within about 30 kJ/mol of that top, ωB97M-V at 25 °C settles it for all methods. Every method's barrier is along the path that is lowest by ωB97M-V, which needn't be its own lowest. Rates are Eyring's, with no tunnelling or recrossing. The continuum is that of pure water at 25 °C at every temperature, which is a rough stand-in for a hot or concentrated bath, and its own entropy is counted in the energy. Bringing molecules together costs a gas's entropy here, so a barrier from the separate reactants probably grows too fast with temperature, by roughly 15 kJ/mol in 100 K, and these rates give no reliable activation energy."}, "known_errors": "These calculations missed their check against measurements, in every method. On 31 measured rates of molecules in water, ωB97M-V's barriers are 13 kJ/mol (17%) off on average, which is over a hundredfold in rate. It orders 49 of 53 clearly different pairs of molecules' rates rightly, but its differences are about as far off as the measured ones are large. Against 19 etch rates of Si, Ge and their compounds, each taken as one site's barrier, it's 27 kJ/mol (30%) off, and orders only 16 of 21 clear pairs rightly, so it doesn't predict selectivities. Its 22 activation energies are 30 kJ/mol (51%) too low on average. No molecule tested an oxidation, fluoride's attack on Si, or any bond of Si or Ge but Si–O, and nothing tested HfO₂, ZrO₂, a low-k film or any III–V compound but AlN. For Si–Si and Si–H bonds, ωB97M-V's barriers are 4 kJ/mol (5%) off on average against five etch rates of silicon, in baths with no oxidant. In our own tests, three new searches in place of the one, with an earlier and less thorough way of following them up, moved 102 barriers by 4 kJ/mol (6%) on average, 13 of them by over 10, and by at most 26. Converging and vibrating the structures again in a triple-zeta basis on every atom moved 21 smaller cases' barriers by 1.2 kJ/mol (1.4%) on average, and by at most 4. The forces leave out the grid's response. Adding it, on a finer grid, moved 34 structures' free energies by 0.3 kJ/mol on average (0.4% of a typical barrier), and by at most 3.", "separate_reactants": {"about": "The zero of every level is the cluster alone at 1 mol/L, and the etchant together with its waters at 1 mol/L, each in the continuum.", "cluster": {"centre": "Si2", "centre's_charge": 0.8, "centre's_neighbours": [{"atoms": "Si2–Si3", "group": "SiH₃, which leaves", "length_ang": 2.358, "bond_order": 0.95, "charge": 0.33}, {"atoms": "Si2–N1", "group": "NH₂", "length_ang": 1.734, "bond_order": 0.85, "charge": -1.04, "hydrogen_bonds_accepted": 0, "angle_from_the_leaving_atom": 115}, {"atoms": "Si2–H6", "group": "H", "length_ang": 1.487, "bond_order": 0.93, "charge": -0.16, "angle_from_the_leaving_atom": 108}, {"atoms": "Si2–H7", "group": "H", "length_ang": 1.488, "bond_order": 0.93, "charge": -0.16, "angle_from_the_leaving_atom": 108}], "highest_filled_eV": -9.054, "lowest_empty_eV": 1.137}, "etchant_with_its_waters": {"molecules": "HF + 3 H₂O", "highest_filled_eV": -11.694}}, "mechanism": "associative: the centre takes a new group, and the bond breaks afterwards", "lowest_path_found": [{"point": "the reactants' complex", "molecules": "Si₂H₈N⁺ + F⁻ + 3 H₂O", "free_energy_at_25_C_kJ_per_mol": {"ωB97M-V": 10.2, "PBE0-D3(BJ)": 6.9, "r²SCAN-D4": 7.8, "LC-ωPBE-D3(BJ)": 4.7, "CCSD(T)": 13.4, "ωB97M-V in C-PCM": 19.7}, "energy_without_thermal_terms_by_ωB97M-V_kJ_per_mol": -45.8, "centre": "Si2", "centre's_charge": 0.74, "centre's_neighbours": [{"atoms": "Si2–Si3", "group": "SiH₃, which leaves", "length_ang": 2.347, "bond_order": 1.0, "charge": 0.39}, {"atoms": "Si2–N1", "group": "NH₃", "length_ang": 1.826, "bond_order": 0.69, "charge": -0.8, "hydrogen_bonds_accepted": 0, "angle_from_the_leaving_atom": 108}, {"atoms": "Si2–H10", "group": "H", "length_ang": 1.48, "bond_order": 0.95, "charge": -0.12, "angle_from_the_leaving_atom": 113}, {"atoms": "Si2–H11", "group": "H", "length_ang": 1.478, "bond_order": 0.95, "charge": -0.12, "angle_from_the_leaving_atom": 114}]}, {"point": "saddle 1", "what": "Between the two ends of its descents, Si2–F4 forms.", "unstable_mode_per_cm": "77i", "that_mode_mostly_changes": ["Si2–F4"], "free_energy_at_25_C_kJ_per_mol": {"ωB97M-V": 15.6, "PBE0-D3(BJ)": 20.1, "r²SCAN-D4": 16.1, "LC-ωPBE-D3(BJ)": 16.6, "CCSD(T)": 23.1, "ωB97M-V in C-PCM": 20.9}, "energy_without_thermal_terms_by_ωB97M-V_kJ_per_mol": -48.4, "centre": "Si2", "centre's_charge": 0.77, "centre's_neighbours": [{"atoms": "Si2–Si3", "group": "SiH₃, which leaves", "length_ang": 2.336, "bond_order": 0.99, "charge": 0.41}, {"atoms": "Si2–N1", "group": "NH₃", "length_ang": 1.857, "bond_order": 0.64, "charge": -0.76, "hydrogen_bonds_accepted": 0, "angle_from_the_leaving_atom": 115}, {"atoms": "Si2–F4", "group": "F", "length_ang": 2.293, "bond_order": 0.14, "charge": -0.68, "hydrogen_bonds_accepted": 2, "angle_from_the_leaving_atom": 76}, {"atoms": "Si2–H10", "group": "H", "length_ang": 1.474, "bond_order": 0.94, "charge": -0.13, "angle_from_the_leaving_atom": 121}, {"atoms": "Si2–H11", "group": "H", "length_ang": 1.502, "bond_order": 0.88, "charge": -0.2, "angle_from_the_leaving_atom": 107}]}, {"point": "intermediate 1", "what": "an adduct", "molecules": "Si₂H₈NF + 3 H₂O", "free_energy_at_25_C_kJ_per_mol": {"ωB97M-V": -42.8, "PBE0-D3(BJ)": -35.7, "r²SCAN-D4": -38.0, "LC-ωPBE-D3(BJ)": -41.5, "CCSD(T)": -38.8, "ωB97M-V in C-PCM": -41.7}, "energy_without_thermal_terms_by_ωB97M-V_kJ_per_mol": -103.0, "centre": "Si2", "centre's_charge": 0.85, "centre's_neighbours": [{"atoms": "Si2–Si3", "group": "SiH₃, which leaves", "length_ang": 2.355, "bond_order": 0.96, "charge": 0.33}, {"atoms": "Si2–N1", "group": "NH₃", "length_ang": 2.044, "bond_order": 0.43, "charge": -0.77, "hydrogen_bonds_accepted": 0, "angle_from_the_leaving_atom": 92}, {"atoms": "Si2–F4", "group": "F", "length_ang": 1.786, "bond_order": 0.4, "charge": -0.65, "hydrogen_bonds_accepted": 1, "angle_from_the_leaving_atom": 90}, {"atoms": "Si2–H10", "group": "H", "length_ang": 1.483, "bond_order": 0.92, "charge": -0.17, "angle_from_the_leaving_atom": 119}, {"atoms": "Si2–H11", "group": "H", "length_ang": 1.482, "bond_order": 0.91, "charge": -0.18, "angle_from_the_leaving_atom": 122}], "imaginary_modes_counted_as_real_per_cm": ["18i"]}, {"point": "saddle 2", "what": "Between the two ends of its descents, Si2–O7 forms.", "unstable_mode_per_cm": "36i", "that_mode_mostly_changes": ["Si2–O7"], "free_energy_at_25_C_kJ_per_mol": {"ωB97M-V": -0.2, "PBE0-D3(BJ)": 11.1, "r²SCAN-D4": 4.1, "LC-ωPBE-D3(BJ)": 6.7, "CCSD(T)": 6.3, "ωB97M-V in C-PCM": 3.4}, "energy_without_thermal_terms_by_ωB97M-V_kJ_per_mol": -55.7, "note": "By ωB97M-V, with the thermal terms, it lies under a neighbouring minimum, and so is no barrier from that side.", "centre": "Si2", "centre's_charge": 0.94, "centre's_neighbours": [{"atoms": "Si2–Si3", "group": "SiH₃, which leaves", "length_ang": 2.396, "bond_order": 0.89, "charge": 0.27}, {"atoms": "Si2–N1", "group": "NH₃", "length_ang": 1.993, "bond_order": 0.44, "charge": -0.75, "hydrogen_bonds_accepted": 0, "angle_from_the_leaving_atom": 164}, {"atoms": "Si2–F4", "group": "F", "length_ang": 1.71, "bond_order": 0.47, "charge": -0.65, "hydrogen_bonds_accepted": 0, "angle_from_the_leaving_atom": 90}, {"atoms": "Si2–O7", "group": "OH₂", "length_ang": 2.654, "bond_order": 0.1, "charge": -0.8, "hydrogen_bonds_accepted": 0, "angle_from_the_leaving_atom": 88}, {"atoms": "Si2–H10", "group": "H", "length_ang": 1.51, "bond_order": 0.82, "charge": -0.25, "angle_from_the_leaving_atom": 95}, {"atoms": "Si2–H11", "group": "H", "length_ang": 1.498, "bond_order": 0.87, "charge": -0.21, "angle_from_the_leaving_atom": 102}], "other_imaginary_modes_counted_as_real_per_cm": ["108i"]}, {"point": "intermediate 2", "what": "an adduct", "molecules": "Si₂H₁₀NOF + 2 H₂O", "free_energy_at_25_C_kJ_per_mol": {"ωB97M-V": 6.5, "PBE0-D3(BJ)": 13.1, "r²SCAN-D4": 6.6, "LC-ωPBE-D3(BJ)": 11.4, "CCSD(T)": 14.8, "ωB97M-V in C-PCM": 8.5}, "energy_without_thermal_terms_by_ωB97M-V_kJ_per_mol": -59.9, "centre": "Si2", "centre's_charge": 0.97, "centre's_neighbours": [{"atoms": "Si2–Si3", "group": "SiH₃, which leaves", "length_ang": 2.43, "bond_order": 0.84, "charge": 0.22}, {"atoms": "Si2–N1", "group": "NH₃", "length_ang": 1.977, "bond_order": 0.47, "charge": -0.75, "hydrogen_bonds_accepted": 0, "angle_from_the_leaving_atom": 93}, {"atoms": "Si2–F4", "group": "F", "length_ang": 1.803, "bond_order": 0.37, "charge": -0.65, "hydrogen_bonds_accepted": 1, "angle_from_the_leaving_atom": 178}, {"atoms": "Si2–O7", "group": "OH₂", "length_ang": 2.013, "bond_order": 0.34, "charge": -0.7, "hydrogen_bonds_accepted": 0, "angle_from_the_leaving_atom": 89}, {"atoms": "Si2–H10", "group": "H", "length_ang": 1.508, "bond_order": 0.77, "charge": -0.26, "angle_from_the_leaving_atom": 94}, {"atoms": "Si2–H11", "group": "H", "length_ang": 1.507, "bond_order": 0.77, "charge": -0.26, "angle_from_the_leaving_atom": 93}], "imaginary_modes_counted_as_real_per_cm": ["18i"]}, {"point": "saddle 3", "what": "Between the two ends of its descents, Si2–Si3 breaks.", "unstable_mode_per_cm": "88i", "that_mode_mostly_changes": ["Si2–Si3"], "free_energy_at_25_C_kJ_per_mol": {"ωB97M-V": 41.9, "PBE0-D3(BJ)": 49.5, "r²SCAN-D4": 43.3, "LC-ωPBE-D3(BJ)": 58.1, "CCSD(T)": 54.5, "ωB97M-V in C-PCM": 46.2}, "energy_without_thermal_terms_by_ωB97M-V_kJ_per_mol": -20.8, "centre": "Si2", "centre's_charge": 1.31, "centre's_neighbours": [{"atoms": "Si2–Si3", "group": "SiH₃, which leaves", "length_ang": 3.207, "bond_order": 0.21, "charge": -0.25}, {"atoms": "Si2–N1", "group": "NH₃", "length_ang": 1.965, "bond_order": 0.46, "charge": -0.76, "hydrogen_bonds_accepted": 0, "angle_from_the_leaving_atom": 85}, {"atoms": "Si2–F4", "group": "F", "length_ang": 1.652, "bond_order": 0.56, "charge": -0.62, "hydrogen_bonds_accepted": 0, "angle_from_the_leaving_atom": 166}, {"atoms": "Si2–O7", "group": "OH₂", "length_ang": 1.92, "bond_order": 0.41, "charge": -0.7, "hydrogen_bonds_accepted": 0, "angle_from_the_leaving_atom": 93}, {"atoms": "Si2–H10", "group": "H", "length_ang": 1.465, "bond_order": 0.85, "charge": -0.21, "angle_from_the_leaving_atom": 86}, {"atoms": "Si2–H11", "group": "H", "length_ang": 1.47, "bond_order": 0.84, "charge": -0.2, "angle_from_the_leaving_atom": 61}]}, {"point": "intermediate 3", "what": "an intermediate with the bond broken and a new group on the centre", "molecules": "SiH₇NOF⁺ + SiH₃⁻ + 2 H₂O", "free_energy_at_25_C_kJ_per_mol": {"ωB97M-V": 26.7, "PBE0-D3(BJ)": 35.1, "r²SCAN-D4": 27.3, "LC-ωPBE-D3(BJ)": 46.1, "CCSD(T)": 36.7, "ωB97M-V in C-PCM": 29.7}, "energy_without_thermal_terms_by_ωB97M-V_kJ_per_mol": -31.9, "centre": "Si2", "centre's_charge": 1.38, "centre's_neighbours": [{"atoms": "Si2–Si3", "group": "SiH₃, which leaves", "length_ang": 5.813, "bond_order": 0, "charge": -0.27}, {"atoms": "Si2–N1", "group": "NH₃", "length_ang": 1.981, "bond_order": 0.45, "charge": -0.77, "hydrogen_bonds_accepted": 0, "angle_from_the_leaving_atom": 145}, {"atoms": "Si2–F4", "group": "F", "length_ang": 1.64, "bond_order": 0.59, "charge": -0.6, "hydrogen_bonds_accepted": 0, "angle_from_the_leaving_atom": 57}, {"atoms": "Si2–O7", "group": "OH₂", "length_ang": 1.84, "bond_order": 0.48, "charge": -0.72, "hydrogen_bonds_accepted": 0, "angle_from_the_leaving_atom": 34}, {"atoms": "Si2–H10", "group": "H", "length_ang": 1.472, "bond_order": 0.88, "charge": -0.2, "angle_from_the_leaving_atom": 108}, {"atoms": "Si2–H11", "group": "H", "length_ang": 1.472, "bond_order": 0.87, "charge": -0.2, "angle_from_the_leaving_atom": 103}]}, {"point": "saddle 4", "what": "Between the two ends of its descents, H16 moves from O5 to Si3 and H20 moves from O7 to O5.", "unstable_mode_per_cm": "927i", "that_mode_mostly_changes": ["O7–H20", "O5–H20", "Si3–H16", "O5–H16"], "free_energy_at_25_C_kJ_per_mol": {"ωB97M-V": 21.3, "PBE0-D3(BJ)": 26.4, "r²SCAN-D4": 13.3, "LC-ωPBE-D3(BJ)": 34.6, "CCSD(T)": 34.0, "ωB97M-V in C-PCM": 22.4}, "energy_without_thermal_terms_by_ωB97M-V_kJ_per_mol": -16.8, "note": "By ωB97M-V, with the thermal terms, it lies under a neighbouring minimum, and so is no barrier from that side.", "centre": "Si2", "centre's_charge": 1.37, "centre's_neighbours": [{"atoms": "Si2–Si3", "group": "SiH₃, which leaves", "length_ang": 4.176, "bond_order": 0, "charge": -0.17}, {"atoms": "Si2–N1", "group": "NH₃", "length_ang": 2.023, "bond_order": 0.42, "charge": -0.77, "hydrogen_bonds_accepted": 0, "angle_from_the_leaving_atom": 95}, {"atoms": "Si2–F4", "group": "F", "length_ang": 1.649, "bond_order": 0.58, "charge": -0.61, "hydrogen_bonds_accepted": 0, "angle_from_the_leaving_atom": 74}, {"atoms": "Si2–O7", "group": "OH", "length_ang": 1.779, "bond_order": 0.55, "charge": -0.8, "hydrogen_bonds_accepted": 1, "angle_from_the_leaving_atom": 83}, {"atoms": "Si2–H10", "group": "H", "length_ang": 1.476, "bond_order": 0.87, "charge": -0.2, "angle_from_the_leaving_atom": 170}, {"atoms": "Si2–H11", "group": "H", "length_ang": 1.474, "bond_order": 0.86, "charge": -0.21, "angle_from_the_leaving_atom": 47}], "other_changing_bonds": [{"atoms": "Si3–H16", "length_ang": 2.024, "bond_order": 0.38}, {"atoms": "O5–H16", "length_ang": 1.109, "bond_order": 0.54}, {"atoms": "O5–H20", "length_ang": 1.209, "bond_order": 0.42}, {"atoms": "O7–H20", "length_ang": 1.21, "bond_order": 0.42}], "other_imaginary_modes_counted_as_real_per_cm": ["20i"]}, {"point": "the products' complex", "molecules": "SiH₆NOF + SiH₄ + 2 H₂O", "free_energy_at_25_C_kJ_per_mol": {"ωB97M-V": -147.9, "PBE0-D3(BJ)": -119.9, "r²SCAN-D4": -137.2, "LC-ωPBE-D3(BJ)": -133.7, "CCSD(T)": -142.1, "ωB97M-V in C-PCM": -144.1}, "energy_without_thermal_terms_by_ωB97M-V_kJ_per_mol": -206.7, "centre": "Si2", "centre's_charge": 1.37, "centre's_neighbours": [{"atoms": "Si2–Si3", "group": "SiH₄, which leaves", "length_ang": 4.054, "bond_order": 0, "charge": 0.57}, {"atoms": "Si2–N1", "group": "NH₃", "length_ang": 2.023, "bond_order": 0.41, "charge": -0.77, "hydrogen_bonds_accepted": 0}, {"atoms": "Si2–F4", "group": "F", "length_ang": 1.745, "bond_order": 0.46, "charge": -0.63, "hydrogen_bonds_accepted": 1}, {"atoms": "Si2–O7", "group": "OH", "length_ang": 1.662, "bond_order": 0.74, "charge": -0.93, "hydrogen_bonds_accepted": 0}, {"atoms": "Si2–H10", "group": "H", "length_ang": 1.482, "bond_order": 0.84, "charge": -0.24}, {"atoms": "Si2–H11", "group": "H", "length_ang": 1.482, "bond_order": 0.86, "charge": -0.23}]}], "another_path": {"mechanism": "associative: the centre takes a new group, and the bond breaks afterwards", "points": ["the reactants' complex", "saddle 1", "intermediate 1", {"point": "held point 1", "what": "No lower saddle was found for this part, in which Si2–Si3 breaks. In its place this is the structure relaxed with Si2–Si3 held apart, from which DFT falls to the bonded side when it's let go.", "force_left_on_that_bond_eV_per_ang": 0.11, "free_energy_at_25_C_kJ_per_mol": {"ωB97M-V": 61.0, "PBE0-D3(BJ)": 67.0, "r²SCAN-D4": 65.9, "LC-ωPBE-D3(BJ)": 79.9, "CCSD(T)": 69.2, "ωB97M-V in C-PCM": 65.7}, "energy_without_thermal_terms_by_ωB97M-V_kJ_per_mol": 12.8, "note": "By ωB97M-V, with the thermal terms, it lies under a neighbouring minimum, and so is no barrier from that side.", "centre": "Si2", "centre's_charge": 1.4, "centre's_neighbours": [{"atoms": "Si2–Si3", "group": "SiH₃, which leaves", "length_ang": 3.816, "bond_order": 0.06, "charge": -0.28}, {"atoms": "Si2–N1", "group": "NH₃", "length_ang": 1.806, "bond_order": 0.65, "charge": -0.83, "hydrogen_bonds_accepted": 0, "angle_from_the_leaving_atom": 90}, {"atoms": "Si2–F4", "group": "F", "length_ang": 1.616, "bond_order": 0.64, "charge": -0.58, "hydrogen_bonds_accepted": 0, "angle_from_the_leaving_atom": 163}, {"atoms": "Si2–H10", "group": "H", "length_ang": 1.466, "bond_order": 0.92, "charge": -0.15, "angle_from_the_leaving_atom": 76}, {"atoms": "Si2–H11", "group": "H", "length_ang": 1.465, "bond_order": 0.91, "charge": -0.15, "angle_from_the_leaving_atom": 57}]}, {"point": "intermediate 4", "what": "an intermediate with the bond broken and a new group on the centre", "molecules": "SiH₅NF⁺ + SiH₃⁻ + 3 H₂O", "free_energy_at_25_C_kJ_per_mol": {"ωB97M-V": 63.9, "PBE0-D3(BJ)": 68.5, "r²SCAN-D4": 64.4, "LC-ωPBE-D3(BJ)": 81.2, "CCSD(T)": 72.9, "ωB97M-V in C-PCM": 69.5}, "energy_without_thermal_terms_by_ωB97M-V_kJ_per_mol": 14.4, "centre": "Si2", "centre's_charge": 1.41, "centre's_neighbours": [{"atoms": "Si2–Si3", "group": "SiH₃, which leaves", "length_ang": 4.053, "bond_order": 0, "charge": -0.29}, {"atoms": "Si2–N1", "group": "NH₃", "length_ang": 1.805, "bond_order": 0.65, "charge": -0.83, "hydrogen_bonds_accepted": 0, "angle_from_the_leaving_atom": 89}, {"atoms": "Si2–F4", "group": "F", "length_ang": 1.608, "bond_order": 0.65, "charge": -0.57, "hydrogen_bonds_accepted": 0, "angle_from_the_leaving_atom": 71}, {"atoms": "Si2–H10", "group": "H", "length_ang": 1.466, "bond_order": 0.91, "charge": -0.15, "angle_from_the_leaving_atom": 51}, {"atoms": "Si2–H11", "group": "H", "length_ang": 1.469, "bond_order": 0.91, "charge": -0.15, "angle_from_the_leaving_atom": 162}]}, {"point": "held point 2", "what": "No lower saddle was found for this part, in which Si2–O7 forms and H19 moves from O7 to Si3. In its place this is the structure relaxed with Si2–O7 held apart, from which DFT falls to the bonded side when it's let go.", "force_left_on_that_bond_eV_per_ang": 0.1, "free_energy_at_25_C_kJ_per_mol": {"ωB97M-V": 62.4, "PBE0-D3(BJ)": 66.3, "r²SCAN-D4": 63.1, "LC-ωPBE-D3(BJ)": 79.3, "CCSD(T)": 68.1, "ωB97M-V in C-PCM": 64.3}, "energy_without_thermal_terms_by_ωB97M-V_kJ_per_mol": 16.2, "note": "By ωB97M-V, with the thermal terms, it lies under a neighbouring minimum, and so is no barrier from that side.", "centre": "Si2", "centre's_charge": 1.42, "centre's_neighbours": [{"atoms": "Si2–Si3", "group": "SiH₃, which leaves", "length_ang": 4.619, "bond_order": 0, "charge": -0.28}, {"atoms": "Si2–N1", "group": "NH₃", "length_ang": 1.806, "bond_order": 0.65, "charge": -0.82, "hydrogen_bonds_accepted": 0, "angle_from_the_leaving_atom": 41}, {"atoms": "Si2–F4", "group": "F", "length_ang": 1.613, "bond_order": 0.65, "charge": -0.58, "hydrogen_bonds_accepted": 0, "angle_from_the_leaving_atom": 134}, {"atoms": "Si2–O7", "group": "OH₂", "length_ang": 3.367, "bond_order": 0, "charge": -0.77, "hydrogen_bonds_accepted": 1, "angle_from_the_leaving_atom": 47}, {"atoms": "Si2–H10", "group": "H", "length_ang": 1.467, "bond_order": 0.91, "charge": -0.15, "angle_from_the_leaving_atom": 72}, {"atoms": "Si2–H11", "group": "H", "length_ang": 1.465, "bond_order": 0.92, "charge": -0.15, "angle_from_the_leaving_atom": 111}], "other_imaginary_modes_counted_as_real_per_cm": ["52i"]}, "the products' complex"]}, "net_reaction": {"about": "That bond's reaction with the neutral reagent, between separate molecules in the continuum with no explicit water, each at 1 mol/L but for water, which is pure. Against eight measured equilibria, ωB97M-V's net reactions are 28 kJ/mol (109%) too favourable for the four in which HF replaces a borate's OH, and 6 (47%) off on average for the rest. Against the NBS tables (Wagman et al., J. Phys. Chem. Ref. Data 11, Suppl. 2, 1982), ωB97M-V in SMD hydrates a lone HF 14 kJ/mol (43%) too weakly, and a water 4 kJ/mol (16%) too strongly, which by itself makes the side with HF too high.", "smiles": "F + N[SiH2][SiH3] >> N[SiH2]F + [SiH4]", "free_energy_at_25_C_kJ_per_mol": {"ωB97M-V": -156.1, "PBE0-D3(BJ)": -132.1, "r²SCAN-D4": -148.7, "LC-ωPBE-D3(BJ)": -141.3, "CCSD(T)": -150.2, "ωB97M-V in C-PCM": -157.0}, "energy_without_thermal_terms_by_ωB97M-V_kJ_per_mol": -151.7}, "other_saddles_or_held_points": {"about": "These are the structures' own B3LYP-D4 energies, with no thermal terms, above the reactants' complex. None is on the paths above.", "list": [{"between": ["the products' complex", "intermediate 2"], "is_a_saddle": true, "energy_kJ_per_mol": 78.9, "changing_bonds_ang": ["Si–Si 3.20", "Si–H 2.67"]}, {"between": ["the products' complex", "intermediate 1"], "is_a_saddle": true, "energy_kJ_per_mol": 87.6, "changing_bonds_ang": ["Si–Si 3.27", "Si–H 3.04", "O–H 1.57"]}]}, "starts_in_the_search": 8620, "doubts": ["Some of these results are doubtful; see the notes after them."], "series": ["Si–SiH₃, with H or NH₂ on the centre, in which what changes is the number of NH₂ groups on the centre", "SiH₂(NH₂)–SiH₃ with each etchant"], "structures_ang": {"the separate cluster": ["N -1.216 -0.726 1.292", "Si -0.247 0.574 0.681", "Si 0.958 0.098 -1.290", "H -2.019 -1.020 0.734", "H -0.733 -1.554 1.643", "H -1.149 1.726 0.414", "H 0.721 0.958 1.743", "H 0.033 -0.290 -2.392", "H 1.900 -1.036 -1.072", "H 1.752 1.271 -1.752"], "the reactants' complex": ["N -0.295 -0.662 -1.510", "Si 0.375 1.033 -1.635", "Si 1.448 1.554 0.387", "F -1.955 -0.731 0.480", "O -2.504 1.768 1.013", "O 1.582 -2.317 -0.159", "O -0.083 -1.782 1.948", "H -0.699 -1.007 -2.389", "H -1.052 -0.715 -0.747", "H 1.307 1.010 -2.784", "H -0.793 1.889 -1.934", "H 0.530 1.351 1.533", "H 2.647 0.694 0.543", "H 1.864 2.978 0.321", "H -0.830 -1.353 1.442", "H -3.410 1.920 0.707", "H -2.323 0.811 0.810", "H 2.431 -1.864 -0.043", "H 0.442 -1.342 -1.205", "H 0.243 -1.096 2.549", "H 1.075 -2.136 0.674"], "saddle 1": ["N -0.980 -0.657 -0.796", "Si 0.701 -0.127 -1.379", "Si 0.945 2.174 -1.698", "F 0.662 0.744 0.742", "O -0.644 -2.805 1.009", "O 1.048 -1.200 2.419", "O -1.803 1.424 1.198", "H -0.905 -1.508 -0.182", "H -1.460 0.061 -0.224", "H 1.757 -0.917 -0.719", "H 0.609 -0.754 -2.740", "H -0.251 2.884 -1.177", "H 1.079 2.510 -3.143", "H 2.156 2.675 -1.000", "H 0.923 -0.410 1.822", "H -0.009 -2.314 1.592", "H -0.134 -3.544 0.644", "H 0.705 -0.927 3.283", "H -1.978 2.286 0.794", "H -0.819 1.304 1.130", "H -1.600 -0.903 -1.576"], "intermediate 1": ["N 0.630 -0.768 2.199", "Si 1.180 -1.038 0.249", "Si -0.981 -1.761 -0.345", "F 1.691 -1.190 -1.456", "O -1.346 1.349 1.614", "O -0.849 2.286 -0.943", "O 0.701 0.955 -2.814", "H -0.086 -0.024 2.236", "H 0.243 -1.601 2.653", "H 2.175 -2.037 0.707", "H 1.558 0.394 0.266", "H -1.598 -0.835 -1.333", "H -1.915 -1.883 0.809", "H -0.898 -3.099 -0.996", "H -0.292 1.792 -1.594", "H -1.356 2.142 2.170", "H -1.144 1.679 0.705", "H -1.698 2.412 -1.391", "H 1.436 1.515 -3.106", "H 1.127 0.172 -2.402", "H 1.422 -0.460 2.772"], "saddle 2": ["N -1.027 -1.960 1.660", "Si -0.268 -1.513 -0.128", "Si 0.815 -0.403 -1.954", "F 1.212 -1.531 0.728", "O -1.773 2.211 -0.830", "O 2.316 1.719 1.173", "O -0.338 0.816 1.142", "H -1.981 -2.324 1.582", "H -0.477 -2.640 2.192", "H -1.634 -0.945 -0.428", "H -0.373 -2.918 -0.636", "H -0.111 -0.216 -3.118", "H 1.998 -1.136 -2.514", "H 1.337 0.967 -1.649", "H 2.573 1.734 0.237", "H -2.222 1.486 -1.294", "H -1.170 2.581 -1.494", "H 2.434 2.635 1.470", "H -0.813 1.366 0.482", "H 0.578 1.170 1.163", "H -1.075 -1.100 2.218"], "intermediate 2": ["N -0.025 1.759 1.824", "Si -0.498 0.504 0.372", "Si -1.084 2.283 -1.177", "F -0.063 -0.858 1.470", "O 1.852 -2.616 0.855", "O 1.050 -2.384 -1.730", "O -0.960 -0.840 -1.054", "H 0.750 2.382 1.574", "H 0.267 1.247 2.663", "H -1.908 0.348 0.880", "H 0.922 0.441 -0.131", "H -0.309 2.240 -2.464", "H -0.866 3.687 -0.679", "H -2.521 2.283 -1.616", "H -0.213 -1.458 -1.342", "H 2.720 -2.225 1.038", "H 1.436 -2.563 -0.833", "H 0.783 -3.249 -2.077", "H -1.719 -1.402 -0.830", "H 1.197 -1.940 1.151", "H -0.811 2.357 2.102"], "saddle 3": ["N -1.946 -0.552 1.758", "Si -0.177 -0.966 1.008", "Si 0.005 2.181 0.417", "F -0.224 -2.473 1.684", "O 1.737 -1.100 -2.298", "O -0.309 0.629 -2.551", "O 1.545 -1.320 0.238", "H -2.226 0.410 1.538", "H -1.964 -0.636 2.781", "H -0.736 -1.086 -0.341", "H 0.478 -0.093 1.992", "H 1.399 2.371 0.998", "H -0.157 3.564 -0.208", "H -0.795 2.438 1.690", "H -0.297 0.988 -1.617", "H 1.517 -1.933 -2.743", "H 0.988 -0.475 -2.505", "H -0.140 1.403 -3.111", "H 2.329 -0.930 0.660", "H 1.655 -1.251 -0.786", "H -2.682 -1.168 1.394"], "intermediate 3": ["N -0.448 -3.762 0.915", "Si -0.224 -2.067 -0.084", "Si 0.030 3.724 0.362", "F -0.245 -1.290 1.361", "O -1.855 1.309 -0.888", "O 2.172 0.860 -0.545", "O -0.017 -0.480 -0.992", "H -1.315 -3.790 1.466", "H -0.483 -4.566 0.276", "H 1.079 -2.535 -0.582", "H -1.517 -2.290 -0.750", "H 1.494 3.274 0.497", "H -0.090 4.268 1.782", "H 0.344 5.052 -0.323", "H 1.899 1.733 -0.190", "H -1.352 2.101 -0.494", "H -2.535 1.094 -0.228", "H 0.846 0.036 -0.850", "H 2.677 1.065 -1.348", "H -0.783 0.208 -0.953", "H 0.322 -3.944 1.569"], "saddle 4": ["N -0.727 -2.717 -0.769", "Si 0.187 -0.913 -0.838", "Si -2.388 0.920 1.890", "F 0.771 -1.293 0.656", "O 0.016 2.423 0.567", "O 3.645 0.673 -0.762", "O 0.954 0.692 -0.838", "H -1.404 -2.785 -0.001", "H -1.247 -2.897 -1.635", "H 0.977 -1.415 -1.980", "H -1.156 -0.318 -0.959", "H -3.661 0.830 1.062", "H -3.009 1.277 3.232", "H -2.162 -0.565 2.125", "H 4.050 1.338 -1.343", "H -0.846 1.945 1.074", "H -0.362 3.124 0.007", "H 3.984 0.883 0.123", "H 1.949 0.719 -0.807", "H 0.497 1.576 -0.150", "H -0.069 -3.496 -0.654"], "the products' complex": ["N -0.073 -2.159 1.930", "Si 0.055 -0.155 1.687", "Si -1.191 -0.998 -2.078", "F 0.127 1.579 1.512", "O 1.980 1.473 -1.321", "O -0.234 3.041 -0.747", "O 1.056 -0.482 0.401", "H -0.483 -2.616 1.109", "H -0.661 -2.404 2.733", "H -1.416 -0.162 1.503", "H 0.622 -0.093 3.055", "H -1.405 0.357 -1.519", "H -2.173 -1.228 -3.169", "H 0.178 -1.110 -2.633", "H -0.982 2.678 -1.247", "H 2.768 1.942 -1.005", "H -0.244 2.554 0.105", "H 1.245 2.126 -1.235", "H -1.398 -2.021 -1.025", "H 1.389 0.272 -0.141", "H 0.841 -2.596 2.087"], "held point 1": ["N 0.776 1.695 0.363", "Si -0.440 1.325 1.645", "Si -2.312 -0.957 -0.775", "F 0.225 1.955 2.976", "O 2.670 -0.313 0.395", "O -0.461 1.492 -2.119", "O 0.995 -2.472 0.408", "H 1.199 2.628 0.478", "H 0.355 1.668 -0.610", "H -1.680 2.053 1.357", "H -0.522 -0.128 1.812", "H -3.226 -0.889 0.444", "H -1.597 -2.252 -0.373", "H -3.305 -1.606 -1.731", "H 0.114 1.069 -2.776", "H 2.101 -1.122 0.341", "H 3.213 -0.327 -0.408", "H 1.291 -3.256 -0.080", "H 0.091 -2.300 0.074", "H -1.054 0.751 -1.782", "H 1.567 0.986 0.360"], "intermediate 4": ["N -0.769 -1.472 -0.915", "Si 1.020 -1.685 -1.023", "Si 1.462 0.917 2.054", "F 1.564 -0.279 -1.584", "O -0.782 2.298 -0.153", "O -1.613 0.775 -2.252", "O -1.545 -0.541 1.575", "H -1.290 -2.318 -1.185", "H -1.111 -0.680 -1.540", "H 1.551 -1.928 0.322", "H 1.288 -2.723 -2.027", "H 2.711 0.872 1.184", "H 1.855 2.104 2.923", "H 1.857 -0.188 3.027", "H -1.094 -1.204 0.059", "H -0.253 3.076 -0.389", "H -0.216 1.797 0.493", "H -1.290 1.391 -1.544", "H -1.088 0.989 -3.038", "H -1.535 -1.208 2.280", "H -0.724 0.007 1.731"], "held point 2": ["N 0.578 -0.255 -1.359", "Si 0.700 -2.044 -1.154", "Si 1.911 1.829 1.052", "F 0.937 -2.595 -2.651", "O -2.079 0.398 -1.659", "O -2.709 -0.208 0.913", "O -0.190 -0.734 1.817", "H 1.146 0.088 -2.148", "H -0.424 0.060 -1.532", "H 1.889 -2.342 -0.347", "H -0.587 -2.546 -0.666", "H 3.383 1.831 0.659", "H 2.087 2.209 2.516", "H 1.548 3.209 0.520", "H -1.817 -0.375 1.310", "H -2.382 0.242 -0.725", "H -2.233 1.340 -1.825", "H -3.080 0.526 1.427", "H 0.429 0.017 1.603", "H -0.027 -0.940 2.751", "H 0.919 0.291 -0.502"]}, "notes_on_the_results": {"doubts": ["For saddle 2: a further imaginary mode of 108i cm⁻¹ remained, though it was pushed along that mode and relaxed again."]}, "run_times": ["search by a learned potential (OrbMol-v2) plus a model of solvation, 2 runs (11 to 21 atoms): 238 to 1,029 s each on 16 vCPUs (AMD EPYC).", "convergence of saddles, with the descents to their ends, by B3LYP-D4 in C-PCM water, in PySCF, 9 runs (21 atoms): 300 to 604 s each on 8 vCPUs (AMD EPYC, Intel Xeon).", "relaxation of the lowest candidates by B3LYP-D4 in C-PCM water, in PySCF, 6 runs (21 atoms): 180 to 3,136 s each on 8 vCPUs (AMD EPYC, Intel Xeon).", "vibrations by B3LYP-D4 in C-PCM water, in PySCF, 12 runs (21 atoms): 209 to 448 s each on 16 vCPUs (AMD EPYC, Intel Xeon).", "def2-TZVPD single points in PySCF, in four functionals in SMD water, and in ωB97M-V also in C-PCM and a vacuum, 19 runs (2 to 21 atoms): 11 to 446 s each on 4 vCPUs (AMD EPYC, Intel Xeon).", "search by a learned potential (OrbMol-v2) plus a model of solvation, 4 runs (2 to 10 atoms): 11 to 33 s each on 4 vCPUs (AMD EPYC, Intel Xeon).", "relaxation of the lowest candidates by B3LYP-D4 in C-PCM water, in PySCF, 5 runs (2 to 11 atoms): 12 to 117 s each on 4 vCPUs (AMD EPYC).", "vibrations by B3LYP-D4 in C-PCM water, in PySCF, 5 runs (2 to 11 atoms): 7 to 113 s each on 4 vCPUs (AMD EPYC)."]}